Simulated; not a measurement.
{"formula": "RbH", "space_group": "Fm-3m", "property": "effective masses", "method": {"name": "r²SCAN+rVV10 without spin–orbit coupling or phonons, as the bare bands' conductivity masses, averaged over each edge's carriers at 300 K", "program": "The DFT code and BoltzTraP2 26.3.1", "known_error": "In our tests against HSE06 with spin–orbit coupling, r²SCAN's mean masses were 8% off for the electrons of 12 semiconductors and 13% off for the holes of nine, which were mostly too light."}, "notes": ["The distance to the next band is the least at one k-point, among the states within 0.1 eV of the edge.", "The remaining notes are on the crystal's structure and ground state.", "The gap in r²SCAN+rVV10 is typically 20 to 30% too narrow, by our tests."], "caution": "The crystal's structure or ground state is in some doubt; see the notes after the results.", "values": {"electron_mass_mₑ": 0.49, "electron_density_of_states_mass_mₑ": 1.3, "effective_density_of_conduction_states_at_300_K_per_cm3": 3.6e+19, "conduction_bottom_at": "L", "distance_to_the_next_conduction_band_eV": 3.29, "hole_mass_mₑ": 1.0, "hole_density_of_states_mass_mₑ": 3.1, "effective_density_of_valence_states_at_300_K_per_cm3": 1.4e+20, "valence_top_at": "L", "distance_to_the_next_valence_band_eV": "over 3"}, "structure": {"cell": {"a": 5.948}, "sites": [["Rb", "4a", 0, 0, 0], ["H", "4b", 0.5, 0.5, 0.5]], "relaxed_in": "r²SCAN+rVV10", "starting_structure": "a measured one, of the deuterated compound, from the Crystallography Open Database"}, "ground_state": {"method": "r²SCAN+rVV10", "program": "dft", "energy_above_hull_meV_per_atom": 0, "magnetic_order": "none"}, "notes_on_the_results": {"notes": ["Holes, whose edge lies at L: 1.04 mₑ in all directions. Their density-of-states mass, with all bands and valleys, is 3.12 mₑ. At the edge's own wavevector, the next band lies 10.36 eV lower. Among the states within 0.1 eV of the edge, that vertical distance falls to about 10.25 eV.", "The remaining notes are on the crystal's structure and ground state.", "Learned potentials relaxed some other structures of this formula and put them higher, and DFT didn't calculate them, so one may still be lower."]}, "run_times": {"this_property": ["r²SCAN+rVV10 single point with band energies, 6 runs (2 atoms, 6×6×6 k-mesh): from 3 s (bands at 45 k-points) to 6 s (bands at 320 k-points) on 4 vCPUs, summing to 28 s.", "BoltzTraP2, band interpolation and Boltzmann transport (2 atoms, 2 bands, 291 irreducible k-points): 26 s on 4 vCPUs (AMD EPYC).", "Together these used 3.6 vCPU-minutes."]}}